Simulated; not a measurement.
{"formula": "Y2Te3", "space_group": "R-3m", "property": "point defect", "of": {"defect": "Sm on Y's site"}, "method": {"name": "r²SCAN+rVV10 supercell at one k-point, searched from several starting structures in PBEsol, corrected for its size, and set against HSE06's band edges, with the 4f electrons of Sm held in the core, as many as Sm³⁺ has", "program": "VASP 6.6.1, with our DFT code for the band edges and the permittivity, and pydefect 0.10.1 for the correction", "known_error": "This sort of defect wasn't checked systematically, but donors' levels deeper than 0.1 eV were 0.4 eV from measured ones on average, and anion vacancies' 0.6 eV; any level at which the 4f shell of Sm gains or loses an electron is missing, and so is any charge that needs one; formation energies were 0.5 eV off for Schottky and Frenkel pairs, nearly all in halides, and a like calculation of neutral oxygen vacancies was 0.8 eV off."}, "notes": ["Charges from +2 to −2 were calculated, in a supercell of 50 atoms whose images lie 11.5 Å apart. There, at one mean-value k-point, away from Γ, VASP relaxed 15 defect structures with PBEsol, and then, with r²SCAN+rVV10, the best at each charge that the defect held. A relaxation stops, often at its first step in the second functional, once it is predicted to gain under 4 meV more in the first or 8 meV in the second, and that gain is counted. One that runs out of steps may have up to 50 meV left. The size correction (after Kumagai and Oba) uses a static permittivity of 7.7 to 17.2 by axis.", "The competing phases have Sm only as trivalent, so a real phase with another valence could raise the defect's least cost.", "The 4f electrons of Sm are held in the core, so any band edge, level or trapping that they would bring is left out.", "An electron that might trap itself beside it wasn't sought. Only the nearest neighbours are listed, so longer bonds may be left out.", "The remaining notes are on the crystal's structure and ground state.", "The gap in r²SCAN+rVV10 is typically 20 to 30% too narrow, by our tests.", "With spin–orbit coupling a gap in r²SCAN+rVV10 is usually too narrow, so it needn't be nearer the real one than the gap without."], "caution": "The crystal's structure or ground state is in some doubt; see the notes after the results.", "values": {"host_band_gap_eV": 1.51, "stable_charges": [0], "transition_levels": [], "formation_energy_with_fermi_level_at_valence_band_top_eV": {"0": 0.45}, "formation_energy_with_fermi_level_in_mid_gap_eV": 0.45, "growth_for_these_energies": {"favours_the_defect": "most", "chemical_potentials_from_elements_at_0_K_eV": {"Sm": -3.53, "Y": -3.1}, "in_equilibrium_with": ["solid SmYTe₃ from Alexandria"]}}, "structure": {"cell": {"a": 4.365, "c": 31.413}, "sites": [["Y", "6c", 0, 0, 0.3969], ["Te", "3a", 0, 0, 0], ["Te", "6c", 0, 0, 0.2196]], "relaxed_in": "r²SCAN+rVV10", "starting_structure": "a calculated one from the Alexandria database"}, "ground_state": {"method": "r²SCAN+rVV10", "program": "our DFT code", "energy_above_hull_meV_per_atom": 74, "magnetic_order": "none"}, "notes_on_the_results": {"notes": ["Aligned by the mean electrostatic potential, HSE06's valence-band top lies 0.20 eV below r²SCAN+rVV10's, and its conduction-band bottom 0.10 eV above r²SCAN+rVV10's, whose gap is 1.22 eV with the supercell's settings. These values leave out spin–orbit coupling, which narrows the ground state's gap by 0.21 eV. Unless it is said below, a deep level stays put while those edges move, so its depth changes by that edge's shift.", "The defect is neutral at every Fermi level, with no level in the gap.", "At a charge of 0, it has 6 Te at 3.01 to 3.26 Å, where Y had 6 Te at 2.97 to 3.22 Å.", "The remaining notes are on the crystal's structure and ground state.", "The crystal lies 74 meV per atom above another structure of this formula, one from the Materials Project in space group Fddd."]}, "run_times": {"this_property": ["Our DFT code, r²SCAN single point, 2 runs (5 atoms): 5 s (64 k-points) and 9 s (338 k-points) on 4 vCPUs (Intel Xeon).", "Our DFT code, r²SCAN single point with band energies, 4 runs (5 atoms): from 7 s (64 k-points, bands at 19 k-points) to 9 s (64 k-points, bands at 49 k-points) on 4 vCPUs (Intel Xeon), summing to 31 s.", "Our DFT code, HSE06 single point with band energies (5 atoms, 100 k-points, bands at 4 k-points): 80 s on 16 vCPUs (Intel Xeon).", "Our DFT code, r²SCAN DFPT Γ-point phonons, permittivity and Born charges with their ground state (5 atoms, 100 k-points, 500-point k-mesh for the density and further k-points of its own for the field's response): 71 s on 16 vCPUs (Intel Xeon).", "pydefect, finite-size charge corrections, 12 runs: 2 s each on 4 vCPUs (AMD EPYC), summing to 24 s.", "Its runs, timed or not, include those on the perfect crystal, and any on an element, but not those behind its hull of competing phases."]}}